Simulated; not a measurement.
{"formula": "BiRuO4", "space_group": "P2_1/c", "property": "Bader charges", "method": {"name": "r²SCAN, with Bader's analysis of the density", "program": "our DFT code", "known_error": "In our tests on over 100 crystals, our DFT code's and VASP's mean charges of an element differed by 0.01 e in the median, and by about 0.3 e at most, in perchlorates, where our DFT code's match a calculation with all the electrons."}, "notes": ["Sites are numbered by element in the order of the structure's list, and are given only where an element's atoms differ by 0.05 e or more.", "A Bader charge is not an oxidation state: in a salt it's usually smaller, and in an alloy it also counts how the atoms share the space.", "Our own script averages the atoms' charges, and gives any maximum of the density on a bond between two like atoms of a non-metal or metalloid to those atoms.", "The values leave out spin–orbit coupling.", "The remaining notes are on the crystal's structure and ground state.", "The ground state's band edges weren't searched for again with spin–orbit coupling, so its gap with that may be too wide. The ground state's two gaps alone don't show whether spin–orbit coupling has inverted the bands.", "The magnetic orders were compared without spin–orbit coupling, which is strong on Ru, and can change which is lowest.", "r²SCAN can choose the wrong magnetic order, or give one to a crystal that really has none."], "caution": "The crystal's structure or ground state is in some doubt; see the notes after the results.", "values": {"mean_charges_e": {"Bi": 2.08, "Ru": 2.12, "O": -1.05}, "charges_of_unlike_sites_e": {"O1": -1.14, "O2": -1.05, "O3": -1.01, "O4": -0.99}, "mean_basin_volumes_Å3": {"Bi": 16.8, "Ru": 10.1, "O": 12.2}}, "structure": {"cell": {"a": 7.479, "b": 5.467, "c": 7.552, "beta": 101.43}, "sites": [["Bi", "4e", 0.164, 0.2181, 0.3904], ["Ru", "4e", 0.3353, 0.7344, 0.2031], ["O", "4e", 0.1096, 0.5299, 0.1792], ["O", "4e", 0.1791, 0.0026, 0.134], ["O", "4e", 0.3297, 0.6564, 0.9502], ["O", "4e", 0.4429, 0.0881, 0.7875]], "relaxed_in": "r²SCAN", "starting_structure": "a calculated one from the Alexandria database"}, "ground_state": {"method": "r²SCAN", "program": "our DFT code", "energy_above_hull_meV_per_atom": 0, "magnetic_order": "antiferromagnetic"}, "notes_on_the_results": {"notes": ["The remaining notes are on the crystal's structure and ground state.", "Without a U, the gap in r²SCAN of a compound with moments on an open d shell can be several times too narrow."]}, "run_times": {"this_property": ["Our DFT code, r²SCAN single point with Bader charges (48 atoms, 72 k-points, spin-polarised): 63 s on 16 vCPUs (AMD EPYC)."]}}